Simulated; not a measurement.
{"formula": "BiZn2SbO6", "space_group": "R3", "property": "refractive index and optical absorption", "method": {"name": "r²SCAN by independent particles, moved to HSE06's gap, without excitons, local fields, phonons or spin–orbit coupling", "program": "dft", "known_error": "In our tests on 54 crystals with direct gaps over 1.2 eV, it missed the refractive index measured below the gap by 3% on average, while Abbe numbers were about a quarter too high, and absorption near the edge was often only half the measured."}, "notes": ["If p, d or f levels of Bi and Sb form a band edge, spin–orbit coupling mixes them, which can shrink the spread between polarisations.", "The onsets share the error of HSE06's gap. In our tests on 56 compounds of Tl, Pb or Bi, HSE06 without spin–orbit coupling missed the measured gap by 0.5 eV on average, and was usually too wide.", "Coordinates of k are in the reciprocal axes of the conventional cell.", "The remaining notes are on the crystal's structure and ground state.", "With spin–orbit coupling a gap in r²SCAN is usually too narrow, so it needn't be nearer the real one than the gap without."], "caution": "Some of these results are doubtful; see the notes after them.", "values": {"refractive_index_at_long_wavelengths": 2.09, "electronic_permittivity": 4.35, "refractive_index_at_589_nm": 2.15, "refractive_index_at_589_nm_by_polarisation": {"across c": 2.14, "along c": 2.17}, "birefringence_at_long_wavelengths": 0.017, "birefringence_at_589_nm": 0.024, "abbe_number": 22, "onset_of_direct_absorption_at_1_per_μm_eV": 3.95, "onset_above_band_gap_eV": 0.4, "onset_of_direct_absorption_at_10_per_μm_eV": 4.41, "direct_absorption_at_589_nm_per_μm": 0, "efficiency_of_an_ideal_solar_cell_0.5_μm_thick_by_direct_absorption_percent": 0.0}, "structure": {"cell": {"a": 5.329, "c": 16.085}, "sites": [["Bi", "3a", 0, 0, 0], ["Zn", "3a", 0, 0, 0.2034], ["Zn", "3a", 0, 0, 0.79], ["Sb", "3a", 0, 0, 0.5177], ["O", "9b", 0.0012, 0.6907, 0.5876], ["O", "9b", 0.0294, 0.3424, 0.1171]], "relaxed_in": "r²SCAN", "starting_structure": "a calculated one from the Alexandria database"}, "ground_state": {"method": "r²SCAN", "program": "dft", "energy_above_hull_meV_per_atom": 60, "magnetic_order": "none"}, "notes_on_the_results": {"notes": ["Every transition is moved up by 0.74 eV, which makes the least direct gap 3.94 eV, as in HSE06. The band gap in HSE06 is 3.55 eV, and without phonons nothing is absorbed between the two.", "The transition across r²SCAN's least direct gap, at the zone-boundary point k = (0, 0, 1.5), is allowed: its Kane energy 2|p|²/m is 2.35 eV, as a mean over polarisations (0.00 across c and 7.1 along c).", "Some polarisation reaches 1 per μm at 3.94 eV, and at 4.34 eV all of them do, a spread of 0.40 eV. By axis, it is first reached at 4.34 eV across c and 3.94 eV along c.", "Up to 11 eV, the mean ε₂, smoothed by 0.1 eV, has peaks of 3.7 at 4.7 eV, 4.7 at 5.9 eV, 4.4 at 7.4 eV and 3.9 at 10.5 eV.", "Spin–orbit coupling, which is left out, narrows the least direct gap by 0.23 eV, and may move the onsets by as much.", "The remaining notes are on the crystal's structure and ground state.", "Without spin–orbit coupling, a wide gap in r²SCAN of an oxide of Bi is typically within about 10% of the measured edge of absorption."]}, "run_times": {"this_property": ["HSE06 single point with band energies (10 atoms, 81 k-points, bands at 4 k-points): 24 s on 16 vCPUs (AMD EPYC).", "r²SCAN single point with independent-particle optics (10 atoms, 162 k-points, 81-point k-mesh for the optics, 75 bands, k·p interpolation between the k-points): 31 s on 4 vCPUs (AMD EPYC).", "r²SCAN single point with independent-particle optics (10 atoms, 162 k-points, 1 k-point for the optics, 17 empty bands): 16 s on 4 vCPUs (AMD EPYC).", "Together these used 9.5 vCPU-minutes."]}}